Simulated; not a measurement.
{"formula": "HfFe2", "space_group": "P6_3/mmc", "property": "surface energy and work function", "of": {"face": "(1 0 -1 1)", "termination": "half a plane of Fe, with 2 Fe at 0.31 Å beneath it as cut"}, "method": {"name": "r²SCAN on a slab", "program": "dft", "known_error": "In our r²SCAN tests on four faces of Fe and Ni, work functions were 0.25 to 1.0 eV too low, and Fe's mean surface energy matched measurement; other magnets' are untested."}, "notes": ["The slab was started in the crystal's magnetic order, and no other was tried at the face.", "The surface stress is rough: in our test on one face of a metal, it went from 0.8 to 1.9 N/m with the mesh and the thickness.", "The moments are sizes, for each element's outermost atoms, however deep those lie. Each is within a sphere whose radius is about 0.4 of its atom's shortest bond, so a change in that bond at the face changes the value by that alone.", "The cut leaves half of one plane on each side, and a face that ends in a whole plane can have very different values.", "The cut breaks 41.5 Hf–Fe (2.90 to 2.92 Å), 15.3 Fe–Fe (2.48 to 2.49 Å) and 6.6 Hf–Hf (3.04 Å) bonds per nm², for the two new faces together.", "The slab is bare and stoichiometric. A learned potential (PET-OMat) chose its cut and starting positions, from which r²SCAN relaxed it. A reconstruction may have been missed, and no other thickness was tried.", "The values leave out spin–orbit coupling.", "The remaining notes are on the crystal's structure and ground state.", "r²SCAN puts the magnetic metals Cr, Fe and Co too low in energy beside many of their compounds, so one that has been made can seem unstable, most of all where that element is among its competing phases.", "r²SCAN can give a metal moments that are too large, or that the real one lacks, and can choose the wrong order."], "structure": {"cell": {"a": 4.983, "c": 8.105}, "sites": [["Hf", "4f", "1/3", "2/3", 0.0614], ["Fe", "2a", 0, 0, 0], ["Fe", "6h", 0.8323, 0.6646, 0.25]], "relaxed_in": "r²SCAN", "starting_structure": "a calculated one from the Materials Project", "slab": {"atoms": 72, "thickness_A": 11.4, "surface_cell": {"a": 4.98, "b": 18.37, "gamma": 90.0}}}, "values": {"surface_energy_J_per_m2": 2.66, "work_function_eV": 3.92, "tensile_surface_stress_averaged_over_directions_N_per_m": 1.6, "outer_atoms_move_out_from_slab_middle_A": {"Fe": -0.19}, "moment_within_spheres_of_topmost_atoms_μB": {"Fe": 2.92, "Hf": 0.54}, "their_moment_within_spheres_in_the_crystal_μB": {"Fe": 2.56, "Hf": 0.59}}, "ground_state": {"method": "r²SCAN", "program": "dft", "energy_above_hull_meV_per_atom": 12, "magnetic_order": "ferrimagnetic"}, "notes_on_the_results": {"notes": ["Another cut of this face gives 2.68 J/m², as the mean of its two sides.", "The remaining notes are on the crystal's structure and ground state.", "The crystal lies 12 meV per atom above another structure of this formula, one from the Materials Project in space group Fd-3m."]}, "run_times": {"this_property": ["The learned potential PET-OMat, first guess at the structure, which DFT may not use (12 atoms): 10 s on 4 vCPUs (Intel Xeon).", "The learned potential PET-OMat, screening and relaxations of candidate slabs, 3 runs (at most 96 atoms): from 59 s (1 face) to 2.5 min (12 faces) on 16 vCPUs (AMD EPYC), summing to 4.8 min.", "r²SCAN relaxation in a fixed cell, 6 runs (spin-polarised, cell with vacuum): from 1.9 min (24 atoms, 64 k-points, 5 steps) to 21 min (72 atoms, 16 k-points, 5 steps) on 16 vCPUs, summing to 56 min.", "r²SCAN single point, 12 runs (spin-polarised): from 35 s (12 atoms, 968 k-points) to 22 min (72 atoms, 36 k-points, cell with vacuum) on 16 vCPUs, summing to 70 min.", "Together these used 35 vCPU-hours.", "These runs were for 6 cuts of its faces together."]}}